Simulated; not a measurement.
{"material": "amorphous SiO₂/largely crystalline HfO₂ with an oxide layer of 50% Ba and 50% Nd", "family": "dipole layers between amorphous silica and largely crystalline hafnia", "design": {"dopant": "Ba", "codopant": "Nd", "share": 50}, "added_cations_1e14_per_cm2": {"Ba": 3.63, "Nd": 3.63}, "method": "Learned potentials made this structure. NEP89 quenched the two films, and PET-MAD relaxed them, and then, with every mass set to 25 u, melted the middle of the stack at 5000 K, held it at 3200 K for 4.5 ps, cooled it to 1400 K in 9 ps and then to 100 K, and relaxed it. r²SCAN in our DFT code at 500 eV (PAW, Γ point, dipole correction) then relaxed it for up to 12 steps, towards 0.12 eV/Å. Atoms tagged 0 stayed where the potentials put them, and those tagged 2 moved as one body. The undoped stacks' and crystalline oxides' values were calculated beforehand in our DFT code, with the same PAW files. A threshold shift is the vacuum step of a blank, which is the same stack with a layer of HfO₂, less this stack's. The learned potential is poor for open 4f shells, so it melted La in place of Nd, and only the DFT relaxation tells the two apart. There Nd is trivalent, with its 4f electrons held in the core, so their levels are left out of the gap.", "check_against_measurements": "This method missed its check: for six elements, differences between mean shifts were 0.32 V off, where 0.25 was allowed and predicting no change gives 0.44. That supports a large change's direction, and not its size. The other quantities are unchecked. No measured shift was compared for Ba. No measured shift was compared for Nd.", "limits": "There is no silicon channel, gate metal or fixed charge, and the layer was put at the interface by hand. The potentials have no explicit long-range electrostatics. PET-MAD's energies favour large dipoles more than r²SCAN's do, so it probably exaggerates differences between layers. The slab's free faces can set its gap. The melt's height is fixed by an assumed volume for each oxide, which the added thickness mostly repeats.", "note": "This is one small glass. Its step scatters from glass to glass by 0.6 to 1.2 V, depending on the layer, so only the mean of many is a prediction. A state's shares are as our DFT code divides it among the atoms, and another division would give other shares.", "caution": "Some of these results are doubtful; see the notes after them.", "zero_of_the_shifts": "The blank only adds HfO₂ to HfO₂, which should shift nothing, yet its vacuum step lies 0.26 ± 0.05 V from that of the stack with no layer, for an unknown cause. So the zero of these shifts is unsure by about that much, and those from the blank were mostly more negative than the measured ones.", "threshold_shift_of_all_cells_V": {"mean": -1.04, "standard_error": 0.076, "cells": 128, "mean_from_the_stack_with_no_layer": -0.775}, "r2SCAN": {"vacuum_step_hafnia_less_silica_eV": -0.71, "slab_gap_eV": 3.925, "highest_filled_state_shares": {"O": 0.95, "Si": 0.0, "Hf": 0.04, "Nd": 0.01, "Ba": 0.01}, "lowest_empty_state_shares": {"O": 0.65, "Si": 0.06, "Hf": 0.12, "Nd": 0.06, "Ba": 0.11}, "threshold_shift_V": -1.148, "largest_force_left_eV_per_angstrom": 0.052, "dopants": {"Ba": {"effective_coordination_number": 5.51, "oxygen_bond_angstrom": 2.668, "share_of_its_oxygens_on_Si": 0.5, "share_of_its_oxygens_on_Hf": 0.64}, "Nd": {"effective_coordination_number": 5.2, "oxygen_bond_angstrom": 2.382, "share_of_its_oxygens_on_Si": 0.26, "share_of_its_oxygens_on_Hf": 0.79}}, "Si_O_Si_bridges": 43, "oxygens_on_one_Si": 10, "O_O_bonds": 0}, "structure_from_the_learned_potentials": {"cell_angstrom": [10.5, 10.5, 30.0], "elements": "O O Si O Si O O O O O Si Si O O O O O O O Si O O Si O O O O O Si O O O O Si O Si O Si O O Si O O O Si O O O Si O Si Si Si Si Si O O O O O O O O O Si Si Si Si O Si O Si Hf O O O Hf Hf O O O O O O Hf Hf O O O O O O O O O O O O O O O Hf Hf O O Hf Hf O O Hf Hf O O O Hf O O Hf Hf Hf O Hf O O O O O Hf O O Hf Hf O Hf O O O O Hf Hf O O Hf Hf O O O O Nd O Ba Nd Ba O O Nd O O Ba Ba O Nd", "tags": "000100110111100000111011001101010000010101100100101111111100111110000000112212212121222121111221222222112111122221221122112121122211211112121112111111111111111111", "positions_angstrom": [[3.497, 2.172, 6.431], [4.709, 10.22, 8.758], [0.591, 2.062, 8.792], [7.366, 2.515, 9.372], [2.102, 1.363, 6.441], [1.678, 7.81, 5.333], [0.742, 2.175, 10.384], [4.945, 3.286, 16.159], [9.574, 1.588, 8.449], [8.516, 0.519, 10.687], [6.704, 3.877, 9.852], [8.428, 5.625, 11.683], [5.389, 3.827, 10.802], [1.025, 2.388, 5.775], [9.637, 4.157, 6.524], [4.038, 8.484, 5.985], [7.383, 0.137, 8.4], [5.687, 0.768, 6.591], [5.575, 8.006, 13.621], [4.035, 4.344, 11.517], [9.518, 6.398, 10.737], [10.448, 8.305, 9.066], [4.603, 0.998, 9.773], [7.863, 4.406, 10.842], [1.365, 6.654, 7.713], [8.922, 6.267, 8.144], [8.179, 8.383, 9.952], [2.38, 7.832, 9.986], [2.509, 8.99, 6.091], [7.129, 9.217, 12.07], [2.26, 10.498, 5.566], [6.112, 5.999, 15.247], [4.19, 7.248, 8.361], [8.236, 1.189, 9.268], [9.948, 6.637, 5.798], [6.011, 10.142, 7.732], [7.526, 5.428, 6.104], [3.857, 7.128, 9.969], [5.747, 3.474, 6.505], [2.766, 9.933, 15.581], [4.978, 2.168, 7.045], [9.113, 5.172, 13.044], [3.049, 0.97, 10.242], [4.911, 2.234, 8.688], [9.001, 5.64, 6.652], [0.613, 9.676, 14.082], [5.216, 6.1, 6.465], [1.629, 1.094, 7.989], [2.095, 1.812, 11.193], [0.963, 3.523, 8.152], [6.296, 7.608, 15.065], [9.247, 7.272, 9.384], [1.152, 9.912, 15.617], [0.129, 0.14, 12.862], [6.172, 7.872, 12.086], [3.614, 5.64, 10.606], [4.287, 4.678, 13.088], [1.558, 0.818, 12.367], [6.573, 4.87, 8.558], [2.074, 9.091, 7.643], [4.993, 7.819, 10.965], [5.514, 0.973, 11.054], [2.877, 3.177, 11.618], [9.857, 9.408, 11.987], [8.454, 9.484, 11.131], [6.244, 4.941, 6.951], [4.938, 7.596, 6.993], [1.471, 7.997, 8.639], [6.199, 8.6, 7.265], [1.042, 6.544, 6.114], [1.518, 5.007, 5.83], [0.704, 3.779, 6.55], [9.883, 1.818, 17.525], [4.952, 2.71, 20.842], [6.372, 6.481, 22.852], [9.872, 3.958, 22.662], [6.187, 4.345, 20.322], [8.121, 5.366, 23.144], [8.117, 9.245, 24.598], [8.011, 0.632, 20.965], [6.372, 3.957, 22.66], [4.562, 5.432, 21.044], [2.871, 6.481, 22.854], [8.047, 8.262, 18.389], [4.621, 5.367, 23.144], [1.12, 0.118, 23.13], [8.124, 6.806, 24.664], [8.107, 4.935, 20.942], [9.87, 1.238, 22.844], [8.607, 3.192, 16.657], [10.13, 0.254, 18.83], [0.998, 3.054, 17.372], [2.31, 9.582, 18.424], [4.619, 9.246, 24.602], [4.621, 6.806, 24.667], [1.18, 5.357, 21.076], [6.368, 9.209, 22.648], [4.619, 3.992, 24.613], [9.871, 6.484, 22.842], [4.619, 1.55, 24.659], [9.871, 9.212, 22.646], [6.372, 7.956, 24.235], [1.251, 5.012, 17.294], [4.753, 10.359, 21.041], [2.871, 9.207, 22.648], [4.516, 4.817, 15.063], [10.032, 4.35, 20.409], [0.83, 2.722, 20.849], [1.625, 7.983, 20.514], [1.12, 5.366, 23.143], [9.871, 7.954, 24.229], [1.122, 3.992, 24.615], [1.12, 1.55, 24.661], [10.231, 5.407, 18.717], [2.871, 7.955, 24.235], [2.87, 1.233, 22.843], [4.101, 7.949, 19.713], [10.0, 1.167, 20.576], [9.871, 2.7, 24.242], [6.37, 2.699, 24.24], [8.228, 0.68, 16.899], [7.086, 9.582, 17.164], [8.12, 3.992, 24.616], [6.478, 2.683, 18.819], [2.869, 3.957, 22.659], [6.283, 5.872, 19.098], [5.553, 8.295, 16.336], [4.619, 0.117, 23.128], [1.116, 6.805, 24.664], [6.37, 1.234, 22.846], [6.719, 2.237, 16.57], [2.876, 3.004, 20.632], [8.12, 1.55, 24.663], [2.857, 9.722, 20.343], [1.075, 0.019, 21.07], [3.011, 1.283, 19.715], [1.996, 6.692, 18.279], [1.119, 9.245, 24.601], [2.773, 6.346, 20.155], [8.12, 0.12, 23.129], [2.796, 4.357, 19.192], [2.967, 5.558, 15.967], [6.144, 1.124, 20.224], [2.871, 2.699, 24.238], [5.752, 0.531, 16.288], [9.627, 1.293, 13.271], [9.334, 2.709, 19.366], [7.797, 8.14, 15.315], [6.28, 7.984, 20.238], [0.534, 0.801, 16.144], [5.673, 0.716, 13.444], [3.296, 8.114, 17.016], [3.152, 1.495, 17.218], [7.079, 2.545, 14.603], [0.692, 8.547, 16.394], [0.153, 8.401, 18.819], [10.464, 5.347, 15.861], [6.154, 10.121, 18.863], [8.078, 5.772, 17.316], [10.124, 7.266, 14.254], [7.156, 6.606, 12.034], [9.208, 3.226, 14.354]]}, "structure_after_r2SCAN": {"cell_angstrom": [10.5, 10.5, 30.0], "elements": "O O Si O Si O O O O O Si Si O O O O O O O Si O O Si O O O O O Si O O O O Si O Si O Si O O Si O O O Si O O O Si O Si Si Si Si Si O O O O O O O O O Si Si Si Si O Si O Si Hf O O O Hf Hf O O O O O O Hf Hf O O O O O O O O O O O O O O O Hf Hf O O Hf Hf O O Hf Hf O O O Hf O O Hf Hf Hf O Hf O O O O O Hf O O Hf Hf O Hf O O O O Hf Hf O O Hf Hf O O O O Nd O Ba Nd Ba O O Nd O O Ba Ba O Nd", "tags": "000100110111100000111011001101010000010101100100101111111100111110000000112212212121222121111221222222112111122221221122112121122211211112121112111111111111111111", "positions_angstrom": [[3.497, 2.172, 6.431], [4.709, 10.22, 8.758], [0.591, 2.062, 8.792], [7.38, 2.522, 9.343], [2.102, 1.363, 6.441], [1.678, 7.81, 5.333], [0.77, 2.202, 10.369], [5.184, 3.38, 16.222], [9.574, 1.588, 8.449], [8.494, 0.53, 10.696], [6.724, 3.876, 9.846], [8.392, 5.634, 11.671], [5.406, 3.815, 10.778], [1.025, 2.388, 5.775], [9.637, 4.157, 6.524], [4.038, 8.484, 5.985], [7.383, 0.137, 8.4], [5.687, 0.768, 6.591], [5.63, 8.016, 13.603], [4.085, 4.368, 11.525], [9.492, 6.427, 10.742], [10.448, 8.305, 9.066], [4.624, 0.997, 9.786], [7.902, 4.376, 10.834], [1.365, 6.654, 7.713], [8.922, 6.267, 8.144], [8.184, 8.414, 9.879], [2.376, 7.828, 9.984], [2.509, 8.99, 6.091], [7.211, 9.163, 12.036], [2.26, 10.498, 5.566], [6.36, 6.096, 15.214], [4.19, 7.248, 8.361], [8.236, 1.189, 9.268], [9.948, 6.637, 5.798], [6.011, 10.142, 7.732], [7.526, 5.428, 6.104], [3.868, 7.157, 9.975], [5.747, 3.474, 6.505], [2.929, 9.767, 15.403], [4.978, 2.168, 7.045], [9.098, 5.247, 13.04], [3.083, 0.992, 10.314], [4.911, 2.234, 8.688], [9.001, 5.64, 6.652], [0.645, 9.71, 14.028], [5.216, 6.1, 6.465], [1.629, 1.094, 7.989], [2.111, 1.87, 11.218], [0.963, 3.523, 8.152], [6.46, 7.71, 15.005], [9.244, 7.277, 9.372], [1.326, 9.861, 15.52], [0.086, 0.214, 12.885], [6.168, 7.887, 12.064], [3.661, 5.678, 10.634], [4.413, 4.672, 13.078], [1.476, 0.983, 12.42], [6.573, 4.87, 8.558], [2.074, 9.091, 7.643], [4.98, 7.894, 10.951], [5.598, 0.97, 11.009], [2.87, 3.26, 11.603], [9.902, 9.466, 11.938], [8.501, 9.469, 11.084], [6.244, 4.941, 6.951], [4.938, 7.596, 6.993], [1.471, 7.997, 8.639], [6.199, 8.6, 7.265], [1.042, 6.544, 6.114], [1.518, 5.007, 5.83], [0.704, 3.779, 6.55], [10.203, 1.845, 17.401], [5.252, 2.757, 20.659], [6.685, 6.492, 22.652], [10.185, 3.969, 22.462], [6.507, 4.413, 20.149], [8.435, 5.377, 22.944], [8.43, 9.256, 24.398], [8.307, 0.621, 20.774], [6.685, 3.968, 22.46], [4.842, 5.46, 20.843], [3.184, 6.492, 22.653], [8.337, 8.376, 18.24], [4.934, 5.378, 22.944], [1.433, 0.129, 22.93], [8.438, 6.817, 24.464], [8.437, 4.97, 20.758], [10.184, 1.249, 22.644], [8.95, 3.28, 16.594], [10.419, 0.252, 18.674], [1.334, 3.064, 17.189], [2.543, 9.61, 18.232], [4.932, 9.257, 24.402], [4.934, 6.816, 24.467], [1.482, 5.386, 20.871], [6.682, 9.22, 22.448], [4.932, 4.003, 24.413], [10.184, 6.495, 22.642], [4.932, 1.561, 24.458], [10.185, 9.223, 22.446], [6.685, 7.967, 24.034], [1.553, 5.018, 17.129], [5.076, 10.365, 20.839], [3.184, 9.218, 22.448], [4.827, 4.845, 15.027], [10.345, 4.364, 20.224], [1.156, 2.737, 20.649], [1.953, 8.021, 20.361], [1.433, 5.377, 22.943], [10.185, 7.965, 24.029], [1.435, 4.003, 24.415], [1.434, 1.561, 24.46], [10.508, 5.407, 18.505], [3.184, 7.966, 24.035], [3.183, 1.244, 22.642], [4.389, 7.99, 19.424], [10.303, 1.173, 20.411], [10.184, 2.711, 24.042], [6.684, 2.71, 24.04], [8.528, 0.794, 16.743], [7.386, 9.694, 16.975], [8.433, 4.003, 24.416], [6.83, 2.783, 18.691], [3.182, 3.968, 22.459], [6.62, 5.976, 18.97], [5.768, 8.394, 16.307], [4.932, 0.128, 22.928], [1.429, 6.816, 24.464], [6.684, 1.244, 22.646], [7.022, 2.394, 16.511], [3.184, 3.035, 20.416], [8.434, 1.561, 24.462], [3.164, 9.753, 20.13], [1.401, 0.046, 20.871], [3.346, 1.317, 19.488], [2.21, 6.726, 18.132], [1.433, 9.256, 24.4], [3.072, 6.384, 19.97], [8.434, 0.131, 22.929], [3.076, 4.398, 18.98], [3.29, 5.671, 15.876], [6.442, 1.181, 20.074], [3.184, 2.71, 24.038], [6.128, 0.684, 16.002], [9.499, 1.287, 13.333], [9.638, 2.708, 19.231], [7.962, 8.294, 15.136], [6.559, 8.128, 19.987], [0.843, 0.802, 16.039], [6.552, 1.001, 13.264], [3.526, 8.086, 16.877], [3.449, 1.424, 16.966], [7.315, 3.033, 14.599], [0.807, 8.515, 16.295], [0.464, 8.452, 18.666], [10.797, 5.273, 15.598], [6.422, 10.238, 18.649], [8.369, 5.909, 17.174], [10.384, 7.263, 14.058], [7.075, 6.567, 11.917], [9.515, 3.42, 14.369]]}, "notes_on_the_results": {"known_limit": "Where our DFT code holds a lanthanide's 4f shell in the core, it uses pslibrary's PAW files with an added f projector. That projector was set by agreement with VASP, so a repeat in VASP isn't wholly independent. "}, "run_times": ["melt and quench of 2 cells with the learned potential PET-MAD, 64 runs (162 atoms): 2,136 to 4,537 s each on 4 vCPUs (AMD EPYC, Intel Xeon).", "r²SCAN relaxation in our DFT code, 128 runs (162 atoms): 134 to 1,223 s each on 16 vCPUs (AMD EPYC, Intel Xeon).", "HSE06 single point in our DFT code, 4 runs (162 atoms): 414 to 756 s each on 16 vCPUs (AMD EPYC, Intel Xeon)."]}